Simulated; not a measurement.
{"formula": "Li2NpMo2O10", "space_group": "P-1", "property": "relaxed structure and formation energy", "method": {"name": "r²SCAN", "program": "dft", "known_error": "On compounds of Pa to Cm in our tests, with or without rVV10, it missed over 50 measured formation enthalpies by 0.07 to 0.08 eV per atom and 147 volumes by 2.2% on average."}, "notes": ["A learned potential took the relaxation's first steps, and DFT finished it. No distortion of lower symmetry was looked for, except any that an order of spins or orbitals brings, so the crystal may be unstable against one.", "The values with spin–orbit coupling rest on a further run, with no atom moved and the spins started along c. All the others leave it out. With Pa to Cm we haven't tested the coupling's effect on the formation energy against measurement, and it can differ much between functionals and between programs.", "The hull is built from a list of measured and predicted phases of these elements, in the same method. Most of those were relaxed by a learned potential and then loosely by DFT, which in a few left the potential's cell as it was.", "In our tests the cohesive energies of 22 transition metals missed by 0.4 eV per atom on average, and a compound carries its elements' errors in proportion.", "In our tests the cohesive energies of Th to Cm missed by up to 1 eV per atom.", "A label such as O1 counts that element's sites, in the structure's order.", "The formation energy is relative to bcc Li, α-Np, bcc Mo and O₂ molecules.", "Our list of phases has no other structure of this formula, so none was compared.", "A partly filled 5f shell has several states in r²SCAN, and a calculation can end in one that is up to 0.1 eV per atom above the lowest, with another gap and another ranking of the magnetic orders.", "The moments on neptunium are the spins alone, without the orbital moment, which opposes the spin and is usually as large or larger. The real moments on neptunium, and their order, may be quite different, or they may vanish.", "Neptunium has no stable isotope, so this crystal is radioactive.", "With spin–orbit coupling a gap in r²SCAN is usually too narrow, so it needn't be nearer the real one than the gap without.", "r²SCAN can choose the wrong magnetic order, or give one to a crystal that really has none."], "caution": "Some of these results are doubtful; see the notes after them.", "values": {"formation_energy_eV_per_atom": -2.448, "energy_above_hull_meV_per_atom": 0, "cohesive_energy_eV_per_atom": 5.59, "band_gap_eV": 1.44, "gap_is_direct": true, "least_direct_gap_eV": 1.44, "density_g_per_cm3": 4.44, "volume_Å3_per_atom": 15.02, "magnetic_order": "ferromagnetic", "kind_of_order_is_decided_in_this_method": false, "net_moment_μB_per_formula_unit": 1.0, "formation_energy_with_spin_orbit_eV_per_atom": -2.457, "band_gap_with_spin_orbit_eV": 1.11, "dimensions_of_bonding": 3, "is_polar": false, "nearest_neighbours_Å": {"Mo–O": 1.75, "Np–O": 1.78, "Li–O": 2.0}, "neighbours": {"Li": "5 O at 2.00 to 2.20 Å [LiO₅ trigonal bipyramid]", "Np": "6 O (2 at 1.78, 2 at 2.24 and 2 at 2.26 Å, the nearest two 180° apart) [NpO₆ octahedron, uneven bonds]", "Mo": "4 O (2 at 1.75, 1 at 1.78 and 1 at 1.79 Å) [MoO₄ tetrahedron]", "O1 and O2": "1 Mo at 1.78 to 1.79 Å and 1 Np at 2.24 to 2.26 Å", "O3 and O4": "1 Mo at 1.75 Å and 2 Li at 2.00 to 2.20 Å", "O5": "1 Np at 1.78 Å and 1 Li at 2.05 Å"}, "shortest_distances_of_other_pairs_Å": {"Li–Li": 3.06, "Li–Mo": 3.34, "Li–Np": 3.58, "Np–Mo": 3.66}, "lowest_mixture_of_other_formulas": [{"formula": "NpMoO6", "space_group": "P2_1/c", "share_of_atoms": 0.533, "formation_energy_eV_per_atom": -2.536, "structure_is_by_analogy": true}, {"formula": "Li2MoO4", "space_group": "R-3", "share_of_atoms": 0.467, "formation_energy_eV_per_atom": -2.323, "structure_is_from": "the Materials Project"}], "energy_above_that_mixture_meV_per_atom": -12}, "structure": {"cell": {"a": 5.374, "b": 5.77, "c": 8.221, "alpha": 107.88, "beta": 100.66, "gamma": 104.46}, "sites": [["Li", "2i", 0.475, 0.2144, 0.4269], ["Np", "1a", 0, 0, 0], ["Mo", "2i", 0.0813, 0.3454, 0.6961], ["O", "2i", 0.0194, 0.6243, 0.8246], ["O", "2i", 0.2109, 0.2056, 0.8457], ["O", "2i", 0.2212, 0.875, 0.4559], ["O", "2i", 0.3058, 0.4352, 0.5803], ["O", "2i", 0.307, 0.0564, 0.1567]], "relaxed_in": "r²SCAN", "before_relaxation": {"source": "a guess, made by putting other elements into another crystal's structure, and relaxing or resizing it with learned potentials", "space_group": "P-1", "cell": {"a": 5.398, "b": 5.828, "c": 8.162, "alpha": 107.94, "beta": 100.01, "gamma": 105.15}, "sites": [["Li", "2i", 0.4778, 0.2147, 0.4285], ["Np", "1a", 0, 0, 0], ["Mo", "2i", 0.0808, 0.3508, 0.6978], ["O", "2i", 0.0415, 0.6357, 0.8336], ["O", "2i", 0.2072, 0.2044, 0.8411], ["O", "2i", 0.2283, 0.8615, 0.446], ["O", "2i", 0.2943, 0.4259, 0.5701], ["O", "2i", 0.3112, 0.0771, 0.162]]}}, "notes_on_the_results": {"notes": ["The lowest orders that were compared lie within 1 meV per magnetic atom of each other, so in this method the crystal would order only below about 10 K, if at all, unless other pairs of spins couple more strongly.", "Through its 5 O, Li shares edges with 2 Li, and corners with 1 Np and 4 Mo. Through its 6 O, Np shares corners with 2 Li and 4 Mo. Through its 4 O, Mo shares corners with 4 Li and 2 Np.", "The magnetic order is undecided, since the lowest states are too close to rank with confidence.", "The gap depends on the order: in r²SCAN and on the same k-points, another state, with opposed spins and no net moment, has a gap that is 0.09 eV wider.", "The band gap is direct, at the zone-boundary point k = (0, 0, 0.5). Both edges of the gap belong to the majority spin. r²SCAN puts the filled 5f levels of neptunium too high and the empty ones too low, so the real gap may be much wider than r²SCAN's, as it was by 1.5 to 2 eV in our tests of three dioxides. Here k is in the reciprocal axes of the conventional cell."]}, "run_times": {"relaxation_and_ground_state": ["The learned potential PET-OMat, first guess at the structure, which DFT may not use (15 atoms): 13 s on 4 vCPUs (AMD EPYC).", "r²SCAN single point, 21 runs (spin-polarised): from 7 s (15 atoms, 48 k-points, light settings) to 2.4 min (30 atoms, 105 k-points) on 16 vCPUs, summing to 10 min.", "r²SCAN single point, 5 runs (15 atoms, light settings): from 16 s (36 k-points) to 47 s (36 k-points, spin-polarised) on 4 vCPUs (Intel Xeon), summing to 2.6 min.", "r²SCAN relaxation (15 atoms, 48 k-points, spin-polarised, 10 steps): 73 s on 16 vCPUs (AMD EPYC).", "r²SCAN single point with band energies, 3 runs (15 atoms, spin-polarised): from 18 s (36 k-points, bands at 19 k-points) to 61 s (210 k-points, bands at 187 k-points) on 16 vCPUs (AMD EPYC), summing to 1.9 min.", "r²SCAN+SOC single point with band energies, 2 runs (15 atoms, 36 k-points): 78 s (bands at 19 k-points) and 5.9 min (with a search for the band edges over many further k-points) on 16 vCPUs.", "Together these used 5.7 vCPU-hours."]}}